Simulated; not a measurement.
{"formula": "Mg2SiS4", "space_group": "Pnma", "property": "point defect", "of": {"defect": "Al on Mg's site", "site": ["Mg", "4a", 0, 0, 0]}, "method": {"name": "r²SCAN supercell at one k-point, searched from several starting structures in PBEsol, corrected for its size, and set against HSE06's band edges", "program": "VASP 6.6.1, with our DFT code for the band edges and the permittivity, and pydefect 0.10.1 for the correction", "known_error": "Twenty donors' levels were 0.15 eV from measured ones on average, but the seven deeper than 0.1 eV were 0.4 off and the worst 1.4; formation energies were 0.5 eV off for Schottky and Frenkel pairs, nearly all in halides, and a like calculation of neutral oxygen vacancies was 0.8 eV off."}, "notes": ["The remaining notes are on the crystal's structure and ground state.", "The gap in r²SCAN is typically 20 to 30% too narrow, by our tests."], "caution": "Some of these results are doubtful; see the notes after them.", "values": {"host_band_gap_eV": 4.03, "stable_charges": [1, 0], "further_charges_may_be_stable": true, "transition_levels": [{"charges": "+1/0", "above_valence_band_eV": null, "below_conduction_band_eV": null}], "formation_energy_with_fermi_level_at_valence_band_top_eV": {"+1": -1.7, "0": null, "-1": 6.17}, "formation_energy_with_fermi_level_in_mid_gap_eV": 0.32, "growth_for_these_energies": {"favours_the_defect": "most", "chemical_potentials_from_elements_at_0_K_eV": {"Al": -1.44, "Mg": -2.37}, "in_equilibrium_with": ["elemental Si", "solid SiS₂ from the Materials Project", "solid MgAl₂S₄ from the Materials Project"]}, "unpaired_electrons": {"+1": 0, "0": 1}}, "structure": {"cell": {"a": 12.722, "b": 7.434, "c": 5.926}, "sites": [["Mg", "4a", 0, 0, 0], ["Mg", "4c", 0.2312, 0.25, 0.4927], ["Si", "4c", 0.4105, 0.25, 0.9059], ["S", "4c", 0.065, 0.25, 0.739], ["S", "4c", 0.4078, 0.25, 0.2611], ["S", "8d", 0.1661, 0.5242, 0.2533]], "relaxed_in": "r²SCAN", "starting_structure": "a calculated one from the Materials Project"}, "ground_state": {"method": "r²SCAN", "program": "our DFT code", "energy_above_hull_meV_per_atom": 0, "magnetic_order": "none"}, "notes_on_the_results": {"notes": ["Charges from +1 to −1 were calculated, in a supercell of 56 atoms whose images lie 9.5 Å apart. There, at one mean-value k-point, away from Γ, VASP relaxed ten defect structures with PBEsol, and then, with r²SCAN, the best at each charge that the defect held. A relaxation stops, often at its first step in the second functional, once it is predicted to gain under 4 meV more in the first or 8 meV in the second, and that gain is counted. One that runs out of steps may have up to 50 meV left. The size correction (after Kumagai and Oba) uses a static permittivity of 8.5 to 9.5 by axis. Of two sites it is on the one that is lowest at a charge of +1, by 0.28 eV in PBEsol. Its other charges were started only there, and on another site its levels may differ.", "Aligned by the mean electrostatic potential, HSE06's valence-band top lies 0.46 eV below r²SCAN's, and its conduction-band bottom 0.11 eV above r²SCAN's, whose gap is 3.46 eV with the supercell's settings. Unless it is said below, a deep level stays put while those edges move, so its depth changes by that edge's shift.", "It isn't known whether the defect can turn negative.", "At a charge of +1, it has 6 S at 2.43 to 2.51 Å, where Mg had 6 S at 2.56 to 2.61 Å. At a charge of 0 the defect has the localised electron. 42% of its orbital is on one Al, with 27% in all on four S nearby. The Al's 6 bonds to S, of 2.43 to 2.51 Å, lengthen by between 0.05 and 0.13 Å.", "The following capture's numbers are only for information, and aren't settled, since the energy of one of its two charges isn't. At a charge of 0 the defect can capture a hole from the valence-band top, which frees 3.32 eV. The atoms then move, by 1.9 amu^½ Å in mass-weighted distance, and give 0.54 eV to phonons, so the emission peaks at 2.79 eV. Of that relaxation, 0.19 eV is the correction for the cell's size, mostly for the ions' polarisation beyond it. The motion and its forces are only those within the cell. By the forces that set off that motion, the phonons' mean energy is 37 meV, and so the Huang–Rhys factor is 14. That makes the band 0.33 eV wide at half its height in the cold, and 0.42 eV at 300 K. The two states' parabolas cross 3.6 eV up, which is the classical barrier to capture without light. Any error in HSE06's gap passes into these energies.", "At a charge of 0 the electron is loosely trapped. In our tests such ones came out up to 1.1 eV deeper than in HSE06, so that charge's energy and levels aren't settled.", "These numbers aren't settled, and are only for information. With the Fermi level at the valence-band top, the formation energy came out at 1.63 eV at a charge of 0. A localised carrier's energy is from an orbital of the distorted cell without it, and moves with its band edge from r²SCAN to HSE06. Counted from the valence-band top, the runs put the level (+1/0) at 3.32 eV.", "With the Fermi level less than 1.70 eV above the valence-band top its energy is below zero, so it would form until it had pushed the Fermi level back.", "Only the nearest neighbours are listed, so longer bonds may be left out. HSE06 often makes so wide a gap too narrow, by a few tenths of an eV or, in the widest, by over 2 eV, so levels may lie further from one edge or both than is given, and one just inside the true gap may be missed. The edges' error also passes into the formation energies of charged states, and of those with a shallow or localised carrier."]}, "run_times": {"this_property": ["Our DFT code, r²SCAN single point (28 atoms, 16 k-points): 14 s on 4 vCPUs (AMD EPYC).", "Our DFT code, HSE06 single point (28 atoms, 18 k-points): 57 s on 32 vCPUs (AMD EPYC).", "Our DFT code, r²SCAN single point with band energies (28 atoms, 40 k-points, bands at 4 k-points): 11 s on 16 vCPUs (AMD EPYC).", "Our DFT code, r²SCAN DFPT Γ-point phonons, permittivity and Born charges with their ground state (28 atoms, 16 k-points, further k-points of its own for the field's response): 87 s on 16 vCPUs (AMD EPYC).", "pydefect, finite-size charge corrections, 17 runs: 2 to 4 s each on 4 vCPUs, summing to 39 s.", "Its runs, timed or not, include those on the perfect crystal, and any on an element, but not those behind its hull of competing phases."]}}